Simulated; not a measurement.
{"material": "amorphous SiO₂/largely crystalline HfO₂ with an oxide layer of 50% La and 50% Na", "family": "dipole layers between amorphous silica and largely crystalline hafnia", "design": {"dopant": "Na", "codopant": "La", "share": 50}, "added_cations_1e14_per_cm2": {"La": 3.63, "Na": 3.63}, "method": "Learned potentials made this structure. NEP89 quenched the two films, and PET-MAD relaxed them, and then, with every mass set to 25 u, melted the middle of the stack at 5000 K, held it at 3200 K for 4.5 ps, cooled it to 1400 K in 9 ps and then to 100 K, and relaxed it. r²SCAN at 500 eV (PAW, Γ point, dipole correction) then relaxed it for up to 12 steps, towards 0.12 eV/Å. Atoms tagged 0 stayed where the potentials put them, and those tagged 2 moved as one body. The undoped stacks' and crystalline oxides' values were calculated beforehand in the DFT code, with the same PAW files. A threshold shift is the vacuum step of a blank, which is the same stack with a layer of HfO₂, less this stack's.", "check_against_measurements": "This method missed its check: for six elements, differences between mean shifts were 0.32 V off, where 0.25 was allowed and predicting no change gives 0.44. That supports a large change's direction, and not its size. The other quantities are unchecked. No measured shift was compared for Na.", "limits": "There is no silicon channel, gate metal or fixed charge, and the layer was put at the interface by hand. The potentials have no explicit long-range electrostatics. PET-MAD's energies favour large dipoles more than r²SCAN's do, so it probably exaggerates differences between layers. The slab's free faces can set its gap. The melt's height is fixed by an assumed volume for each oxide, which the added thickness mostly repeats.", "note": "This is one small glass. Its step scatters from glass to glass by 0.6 to 1.2 V, depending on the layer, so only the mean of many is a prediction. A state's shares are as the DFT code divides it among the atoms, and another division would give other shares.", "zero_of_the_shifts": "The blank only adds HfO₂ to HfO₂, which should shift nothing, yet its vacuum step lies 0.26 ± 0.05 V from that of the stack with no layer, for an unknown cause. So the zero of these shifts is unsure by about that much, and those from the blank were mostly more negative than the measured ones.", "threshold_shift_of_all_cells_V": {"mean": -1.167, "standard_error": 0.083, "cells": 125, "mean_from_the_stack_with_no_layer": -0.897}, "r2SCAN": {"vacuum_step_hafnia_less_silica_eV": 0.153, "slab_gap_eV": 3.767, "highest_filled_state_shares": {"O": 0.95, "Si": 0.0, "Hf": 0.04, "Na": 0.0, "La": 0.0}, "lowest_empty_state_shares": {"O": 0.6, "Si": 0.11, "Hf": 0.06, "Na": 0.09, "La": 0.14}, "threshold_shift_V": -1.255, "largest_force_left_eV_per_angstrom": 0.116, "dopants": {"La": {"effective_coordination_number": 6.15, "oxygen_bond_angstrom": 2.481, "share_of_its_oxygens_on_Si": 0.52, "share_of_its_oxygens_on_Hf": 0.65}, "Na": {"effective_coordination_number": 4.15, "oxygen_bond_angstrom": 2.402, "share_of_its_oxygens_on_Si": 0.62, "share_of_its_oxygens_on_Hf": 0.38}}, "Si_O_Si_bridges": 42, "oxygens_on_one_Si": 12, "O_O_bonds": 0}, "structure_from_the_learned_potentials": {"cell_angstrom": [10.5, 10.5, 29.0], "elements": "O Si O Si O O Si Si O Si O Si O O O O Si O O O O Si Si O O O Si O O O O O Si O O O O Si O O O O Si O O Si Si Si O O O Si O O Si O O O O O O Si Si O O O O O Si Si Si Si O O O O O Hf O Hf O Hf O O O O Hf O O O Hf O O O Hf Hf O O O O O Hf O O O Hf O O O O O Hf Hf Hf Hf Hf Hf O O Hf O O O O Hf Hf O Hf O O Hf O Hf O O O O Hf Hf Hf O O O O O O Na O Na O O La O Na La O La Na O La", "tags": "1100011110000011101010000110011010101000100101000000110010011111111111001212111211112212122112111112212212221221121221222122121222221111221212111111111111111111", "positions_angstrom": [[1.111, 1.731, 14.962], [6.664, 1.127, 10.598], [5.775, 4.204, 5.59], [0.482, 7.724, 6.233], [7.397, 4.171, 7.6], [2.879, 3.794, 10.045], [4.39, 10.368, 11.973], [4.557, 7.502, 11.778], [6.693, 5.002, 12.789], [7.151, 4.893, 6.153], [1.87, 5.605, 8.469], [2.647, 4.184, 8.479], [4.549, 8.046, 6.491], [10.038, 4.964, 7.465], [6.697, 2.418, 9.627], [7.517, 5.238, 10.019], [6.54, 6.48, 9.747], [0.224, 9.252, 5.689], [7.59, 7.726, 9.814], [6.677, 8.81, 7.604], [5.441, 1.081, 11.652], [1.114, 0.074, 6.141], [10.056, 5.0, 5.833], [2.691, 8.866, 8.394], [0.391, 0.531, 7.51], [1.829, 5.106, 12.208], [2.81, 3.916, 11.688], [0.072, 7.45, 7.809], [1.223, 1.496, 5.36], [10.134, 5.968, 9.952], [10.171, 2.062, 12.392], [8.544, 4.627, 5.329], [2.57, 9.017, 10.04], [0.797, 4.043, 5.353], [2.255, 2.587, 12.39], [3.434, 2.932, 5.644], [6.809, 10.241, 9.811], [5.918, 7.465, 7.122], [4.088, 4.281, 7.743], [10.306, 6.548, 5.351], [5.212, 8.944, 12.108], [8.363, 1.619, 7.695], [0.286, 5.98, 8.489], [9.325, 3.507, 10.384], [2.669, 10.062, 6.195], [8.064, 5.624, 13.427], [9.507, 0.617, 8.317], [7.537, 9.067, 8.95], [5.611, 6.534, 8.414], [2.092, 7.518, 6.181], [8.942, 9.605, 8.422], [4.738, 3.371, 6.547], [7.915, 1.457, 11.575], [9.864, 1.09, 9.841], [7.131, 2.637, 8.084], [1.788, 3.089, 7.607], [9.166, 5.439, 12.195], [5.706, 2.26, 7.317], [6.842, 6.506, 6.185], [5.31, 4.813, 14.895], [3.505, 10.266, 10.59], [9.35, 2.031, 11.043], [5.143, 5.136, 13.331], [5.523, 6.541, 10.955], [4.325, 4.17, 12.336], [3.214, 7.698, 10.888], [3.523, 0.046, 13.289], [1.144, 9.208, 10.706], [10.465, 2.065, 16.072], [8.984, 5.044, 10.627], [1.808, 2.898, 5.969], [3.081, 8.616, 6.829], [8.244, 3.126, 19.505], [2.005, 8.991, 23.667], [3.918, 7.954, 16.214], [5.505, 8.989, 23.663], [7.145, 7.125, 18.9], [3.161, 8.842, 17.76], [5.508, 5.134, 20.018], [3.756, 2.592, 23.229], [2.514, 2.642, 19.211], [3.745, 1.041, 19.491], [7.53, 9.59, 14.651], [9.99, 8.334, 19.002], [3.758, 4.061, 21.838], [7.257, 4.06, 21.847], [3.842, 4.156, 19.334], [2.014, 6.548, 23.611], [10.491, 3.71, 16.176], [0.254, 4.064, 21.85], [7.254, 2.587, 23.234], [7.481, 4.754, 17.291], [5.537, 0.085, 20.024], [9.004, 6.547, 23.618], [0.623, 6.714, 19.527], [7.393, 0.617, 15.999], [6.566, 9.55, 17.137], [9.265, 9.734, 16.749], [1.936, 5.07, 20.001], [2.008, 3.74, 23.659], [7.259, 1.335, 21.647], [8.034, 8.706, 18.238], [3.763, 6.59, 21.653], [0.247, 1.338, 21.652], [2.301, 7.592, 19.021], [5.508, 5.179, 22.135], [0.252, 9.31, 21.853], [7.258, 6.588, 21.656], [0.2, 1.536, 17.613], [3.753, 9.31, 21.846], [9.003, 3.739, 23.667], [9.376, 5.521, 16.379], [6.021, 3.566, 16.453], [3.756, 7.841, 23.24], [0.289, 10.132, 18.383], [0.254, 7.843, 23.247], [9.005, 5.18, 22.143], [1.878, 10.432, 19.728], [5.506, 1.296, 23.599], [7.255, 7.84, 23.243], [3.754, 1.335, 21.647], [8.578, 0.043, 19.356], [7.257, 9.307, 21.849], [5.506, 6.546, 23.613], [9.28, 8.502, 15.011], [0.253, 2.592, 23.237], [5.129, 2.575, 19.587], [5.506, 10.423, 22.13], [0.257, 6.59, 21.661], [9.003, 8.991, 23.671], [2.003, 10.427, 22.136], [5.502, 3.738, 23.66], [7.393, 5.228, 19.336], [0.26, 9.122, 13.868], [8.268, 7.341, 16.543], [0.076, 5.601, 17.965], [2.003, 1.3, 23.604], [9.003, 10.427, 22.137], [7.059, 1.515, 19.495], [2.008, 5.18, 22.137], [6.025, 1.927, 15.181], [9.001, 1.297, 23.61], [4.435, 4.095, 17.442], [9.253, 5.42, 20.089], [6.826, 1.92, 17.532], [4.515, 6.685, 13.217], [0.819, 7.137, 11.71], [9.006, 1.666, 15.492], [1.89, 7.83, 15.091], [8.587, 4.63, 14.575], [1.448, 9.357, 16.983], [1.25, 0.298, 12.676], [3.852, 0.208, 17.705], [6.643, 2.546, 13.178], [6.038, 7.86, 15.455], [10.407, 6.682, 15.146], [0.529, 3.822, 13.693], [3.49, 1.067, 15.466], [7.904, 7.152, 13.855], [0.149, 3.353, 19.351]]}, "structure_after_r2SCAN": {"cell_angstrom": [10.5, 10.5, 29.0], "elements": "O Si O Si O O Si Si O Si O Si O O O O Si O O O O Si Si O O O Si O O O O O Si O O O O Si O O O O Si O O Si Si Si O O O Si O O Si O O O O O O Si Si O O O O O Si Si Si Si O O O O O Hf O Hf O Hf O O O O Hf O O O Hf O O O Hf Hf O O O O O Hf O O O Hf O O O O O Hf Hf Hf Hf Hf Hf O O Hf O O O O Hf Hf O Hf O O Hf O Hf O O O O Hf Hf Hf O O O O O O Na O Na O O La O Na La O La Na O La", "tags": "1100011110000011101010000110011010101000100101000000110010011111111111001212111211112212122112111112212212221221121221222122121222221111221212111111111111111111", "positions_angstrom": [[1.016, 1.537, 14.889], [6.609, 1.105, 10.578], [5.775, 4.204, 5.59], [0.482, 7.724, 6.233], [7.397, 4.171, 7.6], [2.835, 3.761, 10.029], [4.325, 10.325, 11.957], [4.526, 7.454, 11.776], [6.62, 4.828, 12.676], [7.151, 4.893, 6.153], [1.87, 5.605, 8.469], [2.647, 4.184, 8.479], [4.549, 8.046, 6.491], [10.038, 4.964, 7.465], [6.651, 2.402, 9.611], [7.512, 5.231, 9.983], [6.542, 6.48, 9.747], [0.224, 9.252, 5.689], [7.591, 7.726, 9.811], [6.677, 8.81, 7.604], [5.394, 1.034, 11.639], [1.114, 0.074, 6.141], [10.056, 5.0, 5.833], [2.691, 8.866, 8.394], [0.391, 0.531, 7.51], [1.768, 5.061, 12.206], [2.725, 3.858, 11.67], [0.072, 7.45, 7.809], [1.223, 1.496, 5.36], [10.124, 5.931, 9.947], [10.105, 2.056, 12.368], [8.544, 4.627, 5.329], [2.537, 8.969, 10.04], [0.797, 4.043, 5.353], [2.159, 2.525, 12.349], [3.434, 2.932, 5.644], [6.768, 10.228, 9.782], [5.918, 7.465, 7.122], [4.088, 4.281, 7.743], [10.306, 6.548, 5.351], [5.148, 8.904, 12.124], [8.363, 1.619, 7.695], [0.286, 5.98, 8.489], [9.272, 3.444, 10.271], [2.669, 10.062, 6.195], [7.986, 5.411, 13.36], [9.507, 0.617, 8.317], [7.537, 9.067, 8.95], [5.611, 6.534, 8.414], [2.092, 7.518, 6.181], [8.942, 9.605, 8.422], [4.738, 3.371, 6.547], [7.876, 1.421, 11.531], [9.868, 1.047, 9.845], [7.131, 2.637, 8.084], [1.788, 3.089, 7.607], [9.135, 5.272, 12.168], [5.706, 2.26, 7.317], [6.842, 6.506, 6.185], [5.292, 4.693, 14.834], [3.483, 10.218, 10.555], [9.31, 2.006, 11.012], [5.098, 5.018, 13.271], [5.526, 6.536, 10.948], [4.243, 4.077, 12.3], [3.192, 7.649, 10.876], [3.419, 0.001, 13.247], [1.104, 9.141, 10.686], [10.338, 1.82, 15.984], [8.973, 4.98, 10.581], [1.808, 2.898, 5.969], [3.081, 8.616, 6.829], [8.111, 2.867, 19.405], [1.885, 8.694, 23.554], [3.784, 7.646, 16.163], [5.385, 8.692, 23.55], [7.007, 6.869, 18.779], [3.027, 8.581, 17.682], [5.377, 4.858, 19.898], [3.636, 2.294, 23.117], [2.4, 2.36, 19.106], [3.626, 0.759, 19.383], [7.425, 9.343, 14.554], [9.87, 8.066, 18.896], [3.638, 3.764, 21.726], [7.137, 3.763, 21.735], [3.719, 3.875, 19.228], [1.894, 6.251, 23.499], [10.339, 3.459, 16.119], [0.135, 3.767, 21.738], [7.134, 2.29, 23.121], [7.367, 4.506, 17.216], [5.417, -0.2, 19.907], [8.884, 6.25, 23.506], [0.495, 6.447, 19.435], [7.272, 0.364, 15.89], [6.454, 9.292, 17.034], [9.149, 9.473, 16.654], [1.807, 4.791, 19.881], [1.889, 3.442, 23.546], [7.139, 1.038, 21.535], [7.917, 8.457, 18.162], [3.643, 6.292, 21.54], [0.128, 1.041, 21.54], [2.174, 7.328, 18.936], [5.388, 4.881, 22.023], [0.133, 9.012, 21.741], [7.138, 6.29, 21.544], [0.077, 1.265, 17.51], [3.634, 9.012, 21.734], [8.883, 3.441, 23.554], [9.236, 5.29, 16.317], [5.929, 3.308, 16.378], [3.636, 7.543, 23.127], [0.168, 9.858, 18.272], [0.135, 7.546, 23.134], [8.885, 4.882, 22.03], [1.777, 10.13, 19.594], [5.386, 0.998, 23.486], [7.135, 7.542, 23.131], [3.634, 1.037, 21.535], [8.448, -0.223, 19.256], [7.137, 9.01, 21.736], [5.387, 6.248, 23.5], [9.164, 8.26, 14.912], [0.134, 2.294, 23.124], [5.011, 2.294, 19.483], [5.386, 10.126, 22.017], [0.137, 6.293, 21.549], [8.883, 8.693, 23.558], [1.884, 10.129, 22.023], [5.383, 3.44, 23.547], [7.27, 4.985, 19.264], [0.153, 8.873, 13.756], [8.175, 7.095, 16.456], [-0.035, 5.364, 17.851], [1.883, 1.002, 23.491], [8.884, 10.13, 22.024], [6.926, 1.26, 19.406], [1.888, 4.883, 22.024], [5.918, 1.708, 15.074], [8.881, 0.999, 23.498], [4.306, 3.789, 17.322], [9.148, 5.154, 19.973], [6.727, 1.674, 17.426], [4.492, 6.583, 13.186], [0.687, 7.143, 11.834], [8.901, 1.388, 15.386], [1.762, 7.572, 15.025], [8.454, 4.384, 14.5], [1.332, 9.088, 16.872], [1.126, 0.208, 12.718], [3.747, -0.054, 17.586], [6.614, 2.458, 13.16], [5.924, 7.583, 15.449], [10.291, 6.382, 15.012], [0.488, 3.771, 13.716], [3.383, 0.916, 15.461], [7.797, 6.933, 13.781], [0.028, 3.089, 19.248]]}, "run_times": ["melt and quench of 2 cells with the learned potential PET-MAD, 64 runs (160 atoms): 2,275 to 6,032 s each on 4 vCPUs (AMD EPYC, Intel Xeon).", "r²SCAN relaxation, 125 runs (160 atoms): 146 to 963 s each on 16 vCPUs (AMD EPYC, Intel Xeon).", "HSE06 single point, 4 runs (160 atoms): 442 to 851 s each on 16 vCPUs (AMD EPYC, Intel Xeon)."]}